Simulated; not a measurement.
{"formula": "Mn3In2Cl8", "space_group": "C2/m", "property": "relaxed structure and formation energy", "method": {"name": "r²SCAN+U+rVV10 (U = 1.7 eV on Mn)", "program": "dft", "known_error": "On oxides and halides with a U in our tests, it missed measured formation enthalpies by 0.03 eV per atom and volumes by 2% on average. Its competing phases and elements may have used any of our builds. Put on one zero, their energies agreed within 0.13 meV per atom in nine of ten, but about one magnetic run in fifty ended in another state."}, "notes": ["A learned potential took the relaxation's first steps, and DFT finished it. No distortion of lower symmetry was looked for, except any that an order of spins or orbitals brings, so the crystal may be unstable against one.", "The hull is built from a list of measured and predicted phases of these elements, in the same method. Most of those were relaxed by a learned potential and then loosely by DFT, which in a few left the potential's cell as it was.", "The energies of the metals with a U, and of O₂, F₂ and Cl₂, each have a shift that is fitted to measured formation enthalpies.", "A label such as Mn1 counts that element's sites, in the structure's order.", "The formation energy is relative to Mn's fitted energy, fcc In and Cl₂'s fitted energy.", "Our list of phases has no other structure of this formula, so none was compared.", "Its gap is called direct or indirect in the zone of the magnetic cell, which is twice as large as the crystal's primitive cell and folds its bands.", "In our tests on five chlorides and bromides, the gap in r²SCAN with a U was up to 1.5 eV too narrow.", "r²SCAN+U+rVV10 can choose the wrong magnetic order, or give one to a crystal that really has none."], "structure": {"cell": {"a": 15.397, "b": 7.456, "c": 6.481, "beta": 107.14}, "sites": [["Mn", "2a", 0, 0, 0], ["Mn", "4h", 0, 0.2587, 0.5], ["In", "4i", 0.2745, 0, 0.8404], ["Cl", "4i", 0.0953, 0, 0.3982], ["Cl", "4i", 0.3955, 0, 0.5558], ["Cl", "8j", 0.0935, 0.2376, 0.8908]], "relaxed_in": "r²SCAN+U+rVV10 (U = 1.7 eV on Mn)", "before_relaxation": {"source": "a calculated one from the Alexandria database", "space_group": "C2/m", "cell": {"a": 15.509, "b": 7.629, "c": 6.56, "beta": 107.81}, "sites": [["Mn", "2a", 0, 0, 0], ["Mn", "4h", 0, 0.2578, 0.5], ["In", "4i", 0.2771, 0, 0.8374], ["Cl", "4i", 0.094, 0, 0.3984], ["Cl", "4i", 0.3985, 0, 0.5509], ["Cl", "8j", 0.0939, 0.2301, 0.8891]]}}, "values": {"formation_energy_eV_per_atom": -1.396, "energy_above_hull_meV_per_atom": 38, "band_gap_eV": 3.5, "gap_is_direct": false, "least_direct_gap_eV": 3.58, "density_g_per_cm3": 3.17, "volume_Å3_per_atom": 27.34, "magnetic_order": "antiferromagnetic", "kind_of_order_is_decided_in_this_method": true, "net_moment_μB_per_formula_unit": 0.0, "dimensions_of_bonding": 3, "is_polar": false, "nearest_neighbours_Å": {"Mn–Cl": 2.51, "In–Cl": 2.98}, "neighbours": {"Mn1": "6 Cl (4 at 2.51 and 2 at 2.57 Å) [MnCl₆ octahedron, angles 86 to 94°]", "Mn2": "6 Cl (2 at 2.51, 2 at 2.52 and 2 at 2.62 Å) [MnCl₆ octahedron, angles 84 to 96°]", "In": "6 Cl (3 at 2.98, 1 at 3.34 and 2 at 3.40 Å)", "Cl1": "3 Mn (1 at 2.57 and 2 at 2.62 Å) and 1 In at 3.34 Å", "Cl2": "2 Mn at 2.51 Å (92° apart) and 1 In at 2.98 Å", "Cl3": "2 Mn at 2.51 and 2.52 Å (97° apart) and 2 In at 2.98 and 3.40 Å"}, "shortest_distances_of_other_pairs_Å": {"Mn–Mn": 3.6}, "lowest_mixture_of_other_formulas": [{"formula": "MnInCl3", "space_group": "Pnma", "share_of_atoms": 0.769, "formation_energy_eV_per_atom": -1.373, "structure_is_by_analogy": true}, {"formula": "MnCl2", "space_group": "R-3m", "share_of_atoms": 0.231, "formation_energy_eV_per_atom": -1.635, "structure_is_from": "the Materials Project"}], "energy_above_that_mixture_meV_per_atom": 38}, "notes_on_the_results": {"notes": ["Through its 6 Cl, Mn1 shares edges with 4 Mn and 2 In, and corners with 6 In. Through its 6 Cl, Mn2 shares edges with 4 Mn and 2 In, and corners with 4 In. Through its 6 Cl, In shares edges with 3 Mn and 2 In, and corners with 7 Mn.", "Occupations of the d shells' natural orbitals, out of 1 for each spin, with U = 1.7 eV on Mn: Mn1, majority 1.00 × 3, 0.99 × 2 and minority 0.10, 0.09, 0.03, 0.02 × 2; Mn2, majority 1.00 × 3, 0.99 × 2 and minority 0.10, 0.09, 0.03, 0.02 × 2."]}, "run_times": {"relaxation_and_ground_state": ["The learned potential PET-OMat, first guess at the structure, which DFT may not use (13 atoms): 7 s on 4 vCPUs (AMD EPYC).", "r²SCAN+U+rVV10 single point (13 atoms, 30 k-points, spin-polarised): 24 s on 4 vCPUs (Intel Xeon Platinum 8488C).", "r²SCAN+U+rVV10 relaxation (13 atoms, 30 k-points, spin-polarised, 8 steps): 29 s on 4 vCPUs (AMD EPYC 9R45).", "r²SCAN+U+rVV10 relaxation, 4 runs (spin-polarised): from 12 s (13 atoms, 128 k-points, 2 steps) to 44 s (26 atoms, 64 k-points, 4 steps) on 16 vCPUs (AMD EPYC), summing to 2.0 min.", "r²SCAN+U+rVV10 single point, 6 runs (13 atoms, spin-polarised, light settings): from 16 s (32 k-points) to 27 s (36 k-points) on 4 vCPUs (Intel Xeon), summing to 2.1 min.", "r²SCAN+U+rVV10 single point, 11 runs (spin-polarised, light settings): from 5 s (26 atoms, 16 k-points) to 33 s (26 atoms, 24 k-points) on 16 vCPUs, summing to 2.3 min.", "r²SCAN+U+rVV10 single point with band energies, 2 runs (26 atoms, 64 k-points, spin-polarised): 58 s (bands at 71 k-points) and 62 s (bands at 74 k-points) on 16 vCPUs (AMD EPYC).", "r²SCAN+U+rVV10 single point with band energies (26 atoms, 64 k-points, bands at 30 k-points, spin-polarised): 4 s on one H100 GPU.", "Together these used 1.9 vCPU-hours and 4 s of an H100."]}}